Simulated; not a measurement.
{"formula": "BiCu3Se4", "space_group": "I-42m", "property": "electron–phonon coupling and superconductivity", "method": {"name": "Harmonic phonons and their coupling to the electrons by linear response in r²SCAN, without spin–orbit coupling, and then the isotropic Eliashberg equations, with an assumed μ* of 0.13, the conventional value (arXiv:cond-mat/9604124), which we take at the phonons' root mean square energy", "program": "dft", "known_error": "In our tests on 39 superconductors it gave 0.3 to 5.5 times the measured transition temperature, and typically 1.3 times, on 20 its λ was typically 1.5 times the value inferred from experiment, and a few metals that hardly superconduct, or don't, got transitions of up to 12 K."}, "notes": ["The mesh of phonons stands for a supercell 11 Å wide. The electrons' smearing of 0.4 eV, with which the phonons were calculated, can hide a weak charge-density wave. For the sums over the Fermi surface, the phonons and their coupling were interpolated onto a much denser mesh.", "Spin–orbit coupling is left out, which may matter with Bi.", "A transition temperature of zero means that none was found down to 0.1 K.", "Our own script gets the gap at 0 K, which is Δ and not 2Δ, from the isotropic transition by Mitrović's fit, the coherence length from that gap, and the penetration depth from λ and the plasma energy, as means over directions for a crystal without defects."], "caution": "Some of these results are doubtful; see the notes after them.", "structure": {"cell": {"a": 5.735, "c": 11.369}, "sites": [["Bi", "2a", 0, 0, 0], ["Cu", "2b", 0, 0, 0.5], ["Cu", "4d", 0, 0.5, 0.25], ["Se", "8i", 0.2219, 0.2219, 0.3616]], "relaxed_in": "r²SCAN", "starting_structure": "a calculated one from the Alexandria database"}, "values": {"electron_phonon_coupling_lambda": 0.4, "lambda_by_the_element_that_moves": {"Bi": 0.09, "Cu": 0.13, "Se": 0.18}, "three_lowest_branches_share_of_lambda_percent": 35, "most_strongly_coupled_share_of_the_zone_that_gives_half_of_lambda_percent": 43, "superconducting_temperature_K": 0.16, "superconducting_temperature_at_other_mu_star_K": {"0.10": 0.38, "0.16": 0}, "superconducting_temperature_anisotropic_K": 0.22, "superconducting_temperature_by_mcmillans_formula_K": 0.21, "superconducting_temperature_by_allen_and_dynes_formula_K": 0.21, "superconducting_gap_meV": 0.025, "london_penetration_depth_nm": 89, "coherence_length_nm": 2000, "sommerfeld_coefficient_with_phonon_enhancement_mJ_per_K2_per_mol_of_formula_units": 14, "states_of_both_spins_at_fermi_level_per_eV_per_atom": 0.54, "plasma_energy_eV": 2.6, "root_mean_square_fermi_speed_1e6_m_per_s": 0.34, "coupling_weighted_logarithmic_mean_phonon_energy_meV": 8.8, "coupling_weighted_root_mean_square_phonon_energy_meV": 13, "lambda_times_mean_square_phonon_energy_meV2": 70, "phonon_energy_below_which_half_of_lambda_lies_meV": 7.8, "highest_phonon_energy_meV": 26}, "ground_state": {"method": "r²SCAN", "program": "dft", "energy_above_hull_meV_per_atom": 38, "magnetic_order": "none"}, "notes_on_the_results": {"notes": ["The anisotropic transition temperature is from equations that let the gap vary over the Fermi surface, and follow the density of states away from the Fermi level. At a quarter of that temperature, the middle 90% of the states at the Fermi level have gaps of 0.023 to 0.043 meV, a spread of 65% of their mean. With a transition under 1 K, that spread is unsure, and isn't among the values.", "With an eighth of the points on the mesh for the Fermi surface, λ comes out within 1%, and the transition within 0.1 K. The density of states on the mesh for the Fermi surface is 4% above the converged one, so λ is probably about as much too high. The figure that is given for the states at the Fermi level is the converged one, and not the mesh's. The phonons' own mesh wasn't refined. The phonons were calculated directly at none of the wavevectors that would double the primitive cell, so an instability there could be missed.", "The remaining notes are on the crystal's structure and ground state.", "An estimate puts this formula's other structure higher. It rests on a stored DFT result in the DFT code's r²SCAN+rVV10, shifted by a fit to the scale of the DFT code's r²SCAN. Only the shift depends on a structure that a learned potential relaxed."]}, "run_times": {"this_property": ["r²SCAN single point, 2 runs (8 atoms): 12 s (75 k-points) and 38 s (432 k-points) on 4 vCPUs (Intel Xeon).", "r²SCAN relaxation (8 atoms, 200 k-points, 2 steps): 18 s on 4 vCPUs (AMD EPYC).", "r²SCAN DFPT electron–phonon coupling with its ground state, Boltzmann resistivity and Eliashberg equations (8 atoms, 243 k-points, 9-point q-mesh, 4,608-point fine k- and q-mesh): 77 min on 60 vCPUs (Intel Xeon).", "Together these used 77 vCPU-hours."]}}